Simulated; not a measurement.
{"formula": "BaNd2ZnO5", "space_group": "I4/mcm", "property": "large polarons", "method": {"name": "r²SCAN, by Fröhlich's model and Feynman's solution of it, from the band masses, the Born charges and the vibrations at Γ", "program": "our DFT code", "known_error": "In our tests on six simple semiconductors and halides, the electrons' coupling lay within 20% of the value that follows from measurements in five (listed by Devreese, arXiv:cond-mat/0004497) and was half of it in CuCl (whose measured phonon we took from memory), and holes, edges of d or f bands and compounds of Pb, Bi or Po weren't tested; none of those tests used our PAW files with 4f in the core."}, "notes": ["With 4f held in the core, the band edges are those of the other electrons, and the real crystal may have a 4f level between them.", "Masses are in electron masses, at the polar phonons' energy from each band edge, and α is the Fröhlich coupling. The model leaves out short-range forces, which can trap a carrier whatever its α.", "Here k is in the reciprocal vectors of the cell that is given.", "The remaining notes are on the crystal's structure and ground state.", "Nd is calculated as trivalent, with its 4f electrons held in the core, so their moment and levels are left out. Its PAW file is pslibrary's, regenerated with an added f projector that was set by agreement with VASP.", "The gap in r²SCAN is usually too narrow, but the 4f levels that are left out, above all Pr's and Tb's, can really lie inside a wide gap, and make the real one narrower still."], "values": {"electron_frohlich_coupling": 2.58, "electron_polaron_binding_meV": 151, "electron_polaron_mass_m_e": 1.3, "hole_frohlich_coupling": 3.33, "hole_polaron_binding_meV": 198, "hole_polaron_mass_m_e": 3.1, "mean_longitudinal_polar_phonon_meV": 57}, "structure": {"cell": {"a": 6.771, "c": 11.561}, "sites": [["Ba", "4a", 0, 0, 0.25], ["Nd", "8h", 0.1726, 0.6726, 0], ["Zn", "4b", 0, 0.5, 0.25], ["O", "4c", 0, 0, 0], ["O", "16l", 0.1442, 0.6442, 0.3687]], "relaxed_in": "r²SCAN", "starting_structure": "a measured one from the Crystallography Open Database"}, "ground_state": {"method": "r²SCAN", "program": "our DFT code", "energy_above_hull_meV_per_atom": 0, "magnetic_order_without_4f_moments": "none"}, "notes_on_the_results": {"notes": ["ε∞ is 4.44 and ε₀ is 24.3, and 1/ε∞ − 1/ε₀, as a mean over directions, is 0.184. The longitudinal polar modes that screen most lie between 50 and 80 meV.", "Electrons, at the zone-boundary point k = (0, 0, 1): the conductivity mass is 0.74, and α uses ⟨√m⟩² = 0.79. Summed over the polar modes, α is 2.58, and with a mean phonon of 56 meV the length √(ħ/2mω) is 9.2 Å. The polaron is bound by 151 meV, and its mass is 1.3. By direction and band, the masses run from about 0.57 to 1.7 or more, so one mass stands for them only roughly.", "Holes, at Γ: the conductivity mass is 1.4, and α uses ⟨√m⟩² = 1.3, over 2 bands. Summed over the polar modes, α is 3.33, and with a mean phonon of 57 meV the length √(ħ/2mω) is 7.1 Å. The polaron is bound by 198 meV, and its mass is 3.1. The bands' mixing, which is left out, would make the polaron heavier. By direction and band, the masses run from about 0.49 to 4.0 or more, so one mass stands for them only roughly."]}, "run_times": {"this_property": ["Our DFT code, r²SCAN DFPT Γ-point phonons, permittivity and Born charges with their ground state (18 atoms, 32 k-points, 64-point k-mesh for the field's response in a reduced basis): 5.0 min on 16 vCPUs (Intel Xeon).", "Our DFT code, r²SCAN single point with band energies, 2 runs (18 atoms, 32 k-points, bands at 49 k-points): 6 to 9 s each on 16 vCPUs (AMD EPYC).", "Together these used 85 vCPU-minutes."]}}